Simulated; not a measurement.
{"formula": "CaPd2Zn2", "space_group": "I4/mmm", "property": "electric field gradients and quadrupole couplings", "method": {"name": "r²SCAN", "program": "our DFT code", "known_error": "In our tests on 74 crystals, 83 quadrupole couplings of various elements lay typically 10% from the measured ones, and within 25% four times in five, though small ones can be far off."}, "notes": ["The gradients are for atoms at rest. Vzz is the tensor's principal value of largest size. A coupling is the size of eQVzz/h, for the isotope's tabulated quadrupole moment Q (Stone, IAEA, INDC(NDS)-0833, 2021).", "The gradient at Pd is what is left of large parts that cancel. In our repeats of gradients over 0.3 × 10²¹ V/m² that passed our other checks, our DFT code's and VASP's sizes differed by over a quarter at 3 of 36 sites of Pd and 12 of 55 of Pt."], "caution": "Some of these results are doubtful; see the notes after them.", "values": {"sites": {"Ca": {"Vzz_1e21_V_per_m2": 2.55, "asymmetry": 0.0, "isotope": "43Ca", "quadrupole_coupling_size_MHz": 2.52, "highest_NQR_line_MHz": 0.539}, "Pd": {"Vzz_1e21_V_per_m2": -5.52, "asymmetry": 0.0, "isotope": "105Pd", "quadrupole_coupling_size_MHz": 88.1, "highest_NQR_line_MHz": 26.4}, "Zn": {"Vzz_1e21_V_per_m2": 0.67, "asymmetry": 0.0, "Vzz_axis": "along c", "isotope": "67Zn", "quadrupole_coupling_size_MHz": 1.96, "highest_NQR_line_MHz": 0.589}}}, "structure": {"cell": {"a": 4.071, "c": 11.252}, "sites": [["Ca", "2a", 0, 0, 0], ["Pd", "4e", 0, 0, 0.3831], ["Zn", "4d", 0, 0.5, 0.25]], "relaxed_in": "r²SCAN", "starting_structure": "a calculated one from the Open Quantum Materials Database"}, "ground_state": {"method": "r²SCAN", "program": "our DFT code", "energy_above_hull_meV_per_atom": 76, "magnetic_order": "none"}, "notes_on_the_results": {"notes": ["At Ca and Pd, a coarser mesh of k-points may change the gradient by up to a quarter, or by 0.04 × 10²¹ V/m² where it is small."]}, "run_times": {"this_property": ["Our DFT code, r²SCAN single point with electric field gradients, 2 runs (5 atoms): 24 s (2,048 k-points) and 43 s (4,000 k-points) on 4 vCPUs (Intel Xeon)."]}}